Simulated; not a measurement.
{"formula": "Pb2MgWO6", "space_group": "Fm-3m", "property": "phonon spectrum", "method": {"name": "harmonic phonons by finite displacements in r²SCAN", "program": "Our DFT code for the forces and phonopy 4.13 for the interpolation, with our own scripts for the force constants and sums", "known_error": "In our tests of r²SCAN, 11 of 136 crystals with a measured structure had an imaginary mode, and in 7 crystals whose lowest mode was at 20i to 73i cm⁻¹, VASP's lay within 9 cm⁻¹ of it."}, "notes": ["The force constants are from frozen waves at 6 distinct wavevectors, on a superlattice that is at least 15 Å across.", "The LO–TO splitting is from Born charges and ε∞ found by perturbation theory in our DFT code with r²SCAN.", "The zone's boundary is listed only where a wave doubles the cell.", "The dispersion's lines are in the reciprocal axes of the conventional cell, and run from Γ up to the wave that doubles the primitive cell. A point with * is interpolated, which is least sure for the lowest branches, and can make a real mode imaginary. At ζ = 0 the longitudinal modes have their shift for that direction.", "A negative frequency is an imaginary one.", "The vibrations are calculated without spin–orbit coupling, which can shift them with such heavy atoms.", "The remaining notes are on the crystal's structure and ground state.", "A real form can lie above another if it is made at high pressure or temperature. DFT can also misrank two forms, as r²SCAN puts rutile above anatase, and hcp Co above bcc.", "The gap in r²SCAN is typically 20 to 30% too narrow, by our tests."], "caution": "Some of these results are doubtful; see the notes after them.", "values": {"has_imaginary_modes": true, "most_imaginary_frequency_cm-1": -125, "most_imaginary_at": "Γ", "highest_frequency_cm-1": 849, "optical_frequencies_at_gamma_cm-1": [-125, -125, -125, -66, -66, -66, 42, 42, 42, 212, 212, 212, 243, 243, 243, 350, 350, 350, 393, 393, 393, 595, 595, 620, 620, 620, 849], "frequencies_at_zone_boundary_cm-1": {"X": [-110, -50, -50, -22, -22, 29, 104, 104, 109, 131, 206, 206, 207, 207, 248, 275, 275, 294, 361, 361, 370, 370, 444, 449, 602, 602, 604, 631, 728, 830], "L": [-46, -46, -20, -20, -19, 80, 85, 85, 100, 102, 102, 155, 159, 242, 242, 291, 291, 328, 336, 336, 380, 380, 410, 456, 555, 555, 648, 648, 738, 840]}, "dispersion_cm-1": {"(ζ, 0, 0)": {"ζ = 0": [-125, -125, -125, -66, -66, 0, 0, 0, 42, 42, 42, 111, 212, 212, 212, 243, 243, 340, 350, 350, 393, 393, 393, 438, 595, 595, 620, 620, 710, 849], "ζ = 1/2": [-118, -50, -50, -24, -24, 38, 72, 72, 82, 87, 87, 142, 225, 225, 233, 261, 261, 307, 351, 351, 385, 385, 423, 438, 599, 611, 611, 611, 722, 842], "ζ = 1": [-110, -50, -50, -22, -22, 29, 104, 104, 109, 131, 206, 206, 207, 207, 248, 275, 275, 294, 361, 361, 370, 370, 444, 449, 602, 602, 604, 631, 728, 830]}, "(ζ, ζ, 0)": {"ζ = 0": [-125, -125, -125, -66, -66, 0, 0, 0, 42, 42, 42, 111, 212, 212, 212, 243, 243, 340, 350, 350, 393, 393, 393, 438, 595, 595, 620, 620, 710, 849], "ζ = 1/2": [-60, -29, -28, -6, 19, 77, 79, 80, 97, 109, 117, 148, 190, 243, 254, 271, 282, 329, 343, 351, 360, 380, 433, 443, 554, 607, 612, 648, 732, 838], "ζ = 1": [-110, -50, -50, -22, -22, 29, 104, 104, 109, 131, 206, 206, 207, 207, 248, 275, 275, 294, 361, 361, 370, 370, 444, 449, 602, 602, 604, 631, 728, 830]}, "(ζ, ζ, ζ)": {"ζ = 0": [-125, -125, -125, -66, -66, 0, 0, 0, 42, 42, 42, 111, 212, 212, 212, 243, 243, 340, 350, 350, 393, 393, 393, 438, 595, 595, 620, 620, 710, 849], "ζ = 1/4*": [-78, -75, -75, -29, -29, 24, 40, 40, 61, 61, 72, 126, 194, 232, 232, 265, 265, 336, 344, 344, 387, 387, 402, 446, 579, 579, 632, 632, 723, 845], "ζ = 1/2": [-46, -46, -20, -20, -19, 80, 85, 85, 100, 102, 102, 155, 159, 242, 242, 291, 291, 328, 336, 336, 380, 380, 410, 456, 555, 555, 648, 648, 738, 840]}}, "density_of_states": {"bin_width_cm-1": 50, "percent_of_modes": [5, 9, 9, 4, 8, 7, 7, 9, 6, 0, 0, 5, 8, 0, 3, 0, 3], "percent_imaginary": 14.6}, "mean_frequency_cm-1": null, "zero_point_energy_meV_per_atom": null, "vibrational_entropy_J_per_K_mol_atoms": null, "isochoric_heat_capacity_J_per_K_mol_atoms": null}, "structure": {"cell": {"a": 7.971}, "sites": [["Pb", "8c", 0.25, 0.25, 0.25], ["Mg", "4a", 0, 0, 0], ["W", "4b", 0.5, 0.5, 0.5], ["O", "24e", 0.2591, 0, 0]], "relaxed_in": "r²SCAN", "starting_structure": "a calculated one from the Materials Project"}, "ground_state": {"method": "r²SCAN", "program": "our DFT code", "energy_above_hull_meV_per_atom": 16, "magnetic_order": "none"}, "notes_on_the_results": {"notes": ["There are imaginary modes at 6 of the 6 wavevectors that were calculated. The lowest calculated mode is 125i cm⁻¹ at Γ. It has 100% of its kinetic energy on O. O moves furthest. So the crystal would distort at 0 K, unless zero-point motion prevents it. Heat can make such a structure stable, which harmonic phonons can't show.", "The optical frequencies at Γ are without the shift of the longitudinal modes, which takes none above the highest.", "The sums over the modes don't count as values, since they need every mode to be real. With every imaginary mode, which is 14.6% of all, taken as a real one of the same size, the sums over the zone give a mean frequency of 292 cm⁻¹, a zero-point energy of 54.3 meV per atom, and at 298 K an entropy of 30.4 and a heat capacity of 20.2 J/(K·mol of atoms). The lowest gap in the spectrum runs from 456 to 553 cm⁻¹.", "The remaining notes are on the crystal's structure and ground state.", "The crystal lies 16 meV per atom above another structure of this formula, a measured one (COD 1001662) in space group Pnma."]}, "run_times": {"this_property": ["Our DFT code, r²SCAN single point, 5 runs (10 atoms, 128 k-points): 7 to 15 s each on 4 vCPUs (AMD EPYC), summing to 65 s.", "Our DFT code, r²SCAN single point, 20 runs: from 9 s (20 atoms, 64 k-points) to 31 s (40 atoms, 32 k-points) on 16 vCPUs (AMD EPYC), summing to 6.2 min.", "Our DFT code, r²SCAN DFPT permittivity and Born charges with their ground state (10 atoms, 4×4×4 k-mesh, further k-points of its own for the field's response): 13 s on 4 vCPUs (AMD EPYC).", "phonopy, phonon spectrum and thermal properties from given force constants (10 atoms): 2 s on 4 vCPUs (AMD EPYC).", "phonopy, phonon density of states from given force constants (10 atoms): 2 s on 4 vCPUs (AMD EPYC).", "phonopy, phonon dispersion from given force constants (10 atoms): 1 s on 4 vCPUs (AMD EPYC).", "Together these used 1.8 vCPU-hours."]}}